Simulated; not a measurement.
{"material": "3 layers of GaS, stacked as AbbA BccB AbbA", "series": ["3 layers of GaS: the stacking changes", "GaS in alternating (ABA) stacking: the number of layers changes"], "method": "Plane-wave PAW DFT in VASP, with static nuclei and a dipole correction, for a free-standing stack. It's relaxed in r²SCAN+rVV10 at 480 eV and 12×12 k-points, and again in each of rev-vdW-DF2, optB86b-vdW and LDA, on that method's own lattice. The lattice is the lone layer's. HSE06-D3(BJ) gives single points on the r²SCAN+rVV10 structures, at 350 eV and 6×6 k-points. Levels are generalised Kohn–Sham ones, on the mesh and the lines of symmetry, or for HSE06 on its mesh and at the main method's edges and valleys. Spin–orbit coupling is left out unless it's named, and starts with spin were tried in r²SCAN+rVV10. Each layer's type of structure is assumed, and it may never have been made in that form. The stacking is chosen, and keeps its threefold symmetry. It needn't be the lowest. The FFT grids are set by hand, so that compared runs share them, and VASP warns wherever one is under its accurate size.", "definitions": "A stacking's letters are its planes' sites from the bottom, with capitals for the anions and a space between layers. Two layers are parallel if the sites run the same way from the first plane of each to its second. The binding energy is against the layers alone on the same lattice, per area of one interface, and a spacing is between the facing planes of atoms. The potential's step is the electrostatic potential in the vacuum above less that below, and so is positive where the dipole points up. An electron's vacuum level is that much higher below than above. The polarisation is the dipole per area, which is ε₀ times the step. The moved electrons are those that cross the middle of a gap as the layers are put together.", "known_errors": ["Against measurements, r²SCAN+rVV10's mean absolute error, as a share of their mean, is 16% for the steps of BN's and four dichalcogenides' parallel stacks of 2 to 6 layers (chiefly Wang et al., arXiv:2108.07659, and Cao et al., arXiv:2407.20303; 14 values, mostly too low; 18% in changes between like cases, with 13 of 16 the right way; mark met); 0.3% for hexagonal layers' lattice constants, against their bulk crystals' (11 values, mostly too high; 2.2% in changes between like cases, with 53 of 53 the right way; mark met); 1.6% for the distances between layers' middles, against their bulk crystals' (13 values, mostly too high; 3.4% in changes between like cases, with 67 of 67 the right way; mark met). The marks are our own, and were set beforehand.", "r²SCAN+rVV10's steps are 10% off measured ones in bilayers and 20% in thicker stacks, for BN and dichalcogenides. It puts MoS₂'s above those of WS₂, MoSe₂ and WSe₂, where the one study of all four puts it lowest.", "The LDA has no long-range dispersion. Its binding energies in an early sample of bilayers differ from r²SCAN+rVV10's by 34% (144 cases, mostly below, and 50% at worst).", "Band edges and gaps weren't checked against measurements. These methods' gaps, HSE06's included, are usually under a free layer's quasiparticle gap."], "layers": [{"layer": "GaS", "structure": "of GaSe's type", "r²SCAN+rVV10": {"own_lattice_constant_A": 3.576, "strain_percent": 0.0, "size_of_its_own_step_V": 0.0}}], "each_layer_against_the_one_below": ["parallel", "parallel"], "lattice_constant_A": {"r²SCAN+rVV10": 3.576, "rev-vdW-DF2": 3.6, "optB86b-vdW": 3.592, "LDA": 3.532}, "binding_energy_meV_per_A2": {"r²SCAN+rVV10": 15.46, "LDA": 8.47}, "spacings_from_the_bottom_A": {"r²SCAN+rVV10": [3.188, 3.188], "rev-vdW-DF2": [3.124, 3.124], "optB86b-vdW": [3.126, 3.126], "LDA": [3.016, 3.016]}, "potential's_step_mV": {"r²SCAN+rVV10": 0.0, "rev-vdW-DF2": 0.0, "optB86b-vdW": 0.0, "LDA": 0.0, "HSE06-D3(BJ)": 0.0}, "methods_agree_on_its_sign": "too small to tell", "polarisation_pC_per_m": {"r²SCAN+rVV10": 0.0, "rev-vdW-DF2": 0.0, "optB86b-vdW": 0.0, "LDA": 0.0, "HSE06-D3(BJ)": 0.0}, "rise_of_the_mean_potential_at_the_atoms_from_each_layer_to_the_next_mV": {"r²SCAN+rVV10": [-4.9, 4.9], "rev-vdW-DF2": [-9.6, 9.6], "rev-vdW-DF2 with spin–orbit coupling": [-9.6, 9.6], "optB86b-vdW": [-9.0, 9.0], "LDA": [-18.9, 18.9], "HSE06": [-0.2, 0.2]}, "electrons_moved_up_across_each_gap_1e12_per_cm2": {"r²SCAN+rVV10": [0.5, -0.5]}, "gap_eV": {"r²SCAN+rVV10": 2.192, "rev-vdW-DF2": 1.844, "rev-vdW-DF2 with spin–orbit coupling": 1.843, "optB86b-vdW": 1.917, "LDA": 1.739, "HSE06": 2.669}, "valence_and_conduction_edges_against_the_vacuum_above_eV": {"r²SCAN+rVV10": [-6.038, -3.846], "rev-vdW-DF2": [-5.985, -4.141], "rev-vdW-DF2 with spin–orbit coupling": [-5.983, -4.141], "optB86b-vdW": [-5.962, -4.045], "LDA": [-5.882, -4.143], "HSE06": [-6.347, -3.677]}, "their_places": {"r²SCAN+rVV10": ["0.10 of the way from Γ to K, with 24%, 52% and 24% on the layers from the bottom", "M, with 17%, 66% and 17% on the layers from the bottom"], "rev-vdW-DF2 with spin–orbit coupling": ["0.13 of the way from Γ to K, with 24%, 52% and 24% on the layers from the bottom", "Γ, with 30%, 40% and 30% on the layers from the bottom"], "HSE06": ["0.12 of the way from Γ to M, with 24%, 52% and 24% on the layers from the bottom", "M, with 18%, 64% and 18% on the layers from the bottom"]}, "r²SCAN+rVV10_structure": {"cell_A": [[3.0972, -1.7882, 0.0], [3.0972, 1.7882, 0.0], [0.0, 0.0, 35.0]], "fractional_positions": {"S": "0.0000 0.0000 0.2122; 0.0000 0.0000 0.3434; 0.3333 0.3333 0.4345; 0.3333 0.3333 0.5655; 0.0000 0.0000 0.6566; 0.0000 0.0000 0.7878", "Ga": "0.3333 0.3333 0.2430; 0.3333 0.3333 0.3126; 0.6667 0.6667 0.4652; 0.6667 0.6667 0.5348; 0.3333 0.3333 0.6874; 0.3333 0.3333 0.7570"}}, "run_times": ["r²SCAN+rVV10 relaxation in VASP, 3 runs (4 atoms): 370 to 464 s each on 8 vCPUs (AMD EPYC).", "r²SCAN+rVV10 relaxation in VASP (12 atoms): 2,573 s on 16 vCPUs (AMD EPYC).", "r²SCAN+rVV10 single point and bands in VASP (12 atoms): 941 s on 32 vCPUs (AMD EPYC).", "rev-vdW-DF2 relaxation in VASP, 2 runs (4 atoms): 102 to 238 s each on 8 vCPUs (AMD EPYC, Intel Xeon).", "rev-vdW-DF2 relaxation in VASP (12 atoms): 1,024 s on 16 vCPUs (AMD EPYC).", "rev-vdW-DF2 single point and bands in VASP (12 atoms): 405 s on 16 vCPUs (AMD EPYC).", "rev-vdW-DF2 single point and bands with spin–orbit coupling in VASP (12 atoms): 1,118 s on 32 vCPUs (AMD EPYC).", "optB86b-vdW relaxation in VASP, 2 runs (4 atoms): 101 to 241 s each on 8 vCPUs (AMD EPYC).", "optB86b-vdW relaxation in VASP (12 atoms): 1,589 s on 16 vCPUs (AMD EPYC).", "optB86b-vdW single point and bands in VASP (12 atoms): 380 s on 16 vCPUs (AMD EPYC).", "LDA relaxation in VASP, 2 runs (4 atoms): 70 to 93 s each on 8 vCPUs (AMD EPYC, Intel Xeon).", "LDA relaxation in VASP (12 atoms): 776 s on 16 vCPUs (AMD EPYC).", "LDA single point and bands in VASP (12 atoms): 320 s on 16 vCPUs (AMD EPYC).", "r²SCAN+rVV10 single points with spin in VASP (12 atoms): 2,845 s on 16 vCPUs (AMD EPYC).", "r²SCAN+rVV10 single points of the layers, together and alone, in VASP (12 atoms): 1,344 s on 16 vCPUs (AMD EPYC).", "HSE06-D3(BJ) single point in VASP (12 atoms): 891 s on 32 vCPUs (Intel Xeon)."]}